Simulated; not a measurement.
{"formula": "HfZr2Se6", "space_group": "P-3m1", "property": "spin–orbit splittings at the band edges", "method": {"name": "r²SCAN with spin–orbit coupling", "program": "dft", "known_error": "In our tests on 11 semiconductors with no atom heavier than tellurium, r²SCAN's split-off energies were typically 5% under the measured ones (in Carrier and Wei, arXiv:cond-mat/0403409), while its gaps are usually too narrow, and its spin splittings have had only one test against measurement (Sakano et al., arXiv:1205.3005)."}, "notes": ["The bands, and so the gap, were made self-consistent with spin–orbit coupling, with no atom moved.", "The crystal has an inversion, which with time reversal keeps every level twofold, so no band's spins are split.", "The remaining notes are on the crystal's structure and ground state.", "With spin–orbit coupling a gap in r²SCAN+rVV10 is usually too narrow, so it needn't be nearer the real one than the gap without."], "caution": "Some of these results are doubtful; see the notes after them.", "structure": {"cell": {"a": 3.776, "c": 18.574}, "sites": [["Hf", "1a", 0, 0, 0], ["Zr", "2c", 0, 0, 0.3333], ["Se", "2d", "1/3", "2/3", 0.0834], ["Se", "2d", "1/3", "2/3", 0.418], ["Se", "2d", "1/3", "2/3", 0.7515]], "relaxed_in": "r²SCAN+rVV10", "starting_structure": "a calculated one, made by putting other elements into a structure from the Materials Project or the Crystallography Open Database and relaxing it with the learned potential PET-OMat"}, "values": {"r²SCAN_gap_without_the_coupling_eV": 0.64, "r²SCAN_gap_with_the_coupling_eV": 0.5, "valence_top_at": "Γ", "conduction_bottom_at": "L", "valence_spin_splitting_meV": 0, "valence_spin_splitting_coefficient_α_eV_Å": 0, "conduction_spin_splitting_meV": 0, "conduction_spin_splitting_coefficient_α_eV_Å": 0}, "ground_state": {"method": "r²SCAN+rVV10", "program": "dft", "energy_above_hull_meV_per_atom": 1, "magnetic_order": "none"}, "notes_on_the_results": {"notes": ["Without the coupling, the valence edge at Γ has three levels within 32 meV. With it, the second pair of levels there lies 15 meV lower than the first, and the third 149 meV lower. The closest fit to one threefold level has a split-off energy of 139 meV. That doesn't count as a value, since without the coupling another level lies only 124 meV beyond them, and may be among those pairs.", "Without the coupling, the conduction edge at L has three levels within 294 meV. With it, the second pair of levels there lies 136 meV higher than the first, and the third 301 meV higher. The closest fit to one threefold level has a split-off energy of 60 meV. That doesn't count as a value, since unrelated levels can fit an energy so far under their spread by chance.", "The remaining notes are on the crystal's structure and ground state.", "The crystal's relaxation moved far from the starting structure.", "At its size, the gap in r²SCAN+rVV10 is typically 20 to 40% too narrow, by our tests, and can be under half the real one."]}, "run_times": {"this_property": ["r²SCAN single point, 2 runs (9 atoms): 5 s (36 k-points) and 10 s (200 k-points) on 4 vCPUs (AMD EPYC).", "r²SCAN single point with band energies, 2 runs (9 atoms, 144 k-points): 15 s (bands at 33 k-points) and 18 s (bands at 79 k-points) on 4 vCPUs (AMD EPYC).", "r²SCAN+SOC single point with band energies (9 atoms, 98 k-points, with a search for the band edges over many further k-points): 15 s on 16 vCPUs (AMD EPYC).", "Together these used 7.2 vCPU-minutes."]}}